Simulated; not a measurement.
{"material": "amorphous Si₅₃Y₂₄Zr₂₃ oxynitride with 30% N", "nominal_atomic_percent": {"N": 18.61, "O": 43.43, "Si": 20.12, "Y": 9.11, "Zr": 8.73}, "how_its_cells_were_made": "The learned potential PET-MAD-S 1.6 cooled 6 melts of about 101 atoms (starting temperature 3900 to 4400 K) at 85 to 96 K/ps, with its pressure corrected to DFT's, to 45% of their starting temperature, and then to 300 K in a few ps. VASP, in r²SCAN+rVV10 without spin, then relaxed each glass's atoms and volume at 0 K. Springs kept the hot anions from pairing. So fast a quench leaves more disorder than a real glass has, and the composition may really crystallise or unmix.", "cell": "Number 2 of 6. One cell's values scatter about the glass's.", "atoms_in_the_cell": {"N": 19, "O": 45, "Si": 21, "Y": 9, "Zr": 9}, "structure": {"method": "A learned potential's quench, last relaxed in r²SCAN+rVV10 by our DFT code.", "cubic_cell_side_angstrom": 10.872, "positions_angstrom": {"N": [[0.64, 8.32, 3.33], [1.25, 3.24, 9.4], [2.87, 6.53, 4.89], [0.99, 5.04, 3.12], [0.66, 0.66, 4.11], [3.96, 0.05, 8.38], [1.14, 1.34, 7.6], [4.23, 1.81, 3.67], [5.09, 7.95, 5.31], [9.97, 1.36, 9.67], [8.66, 5.04, 10.03], [10.73, 4.61, 0.54], [3.87, 4.9, 3.23], [5.54, 5.98, 8.99], [7.18, 9.72, 1.32], [3.97, 3.3, 9.34], [3.17, 9.51, 3.15], [6.59, 3.83, 8.08], [2.52, 4.05, 0.95]], "O": [[6.19, 3.44, 3.23], [1.73, 9.44, 0.86], [0.59, 9.32, 9.1], [4.6, 10.69, 5.65], [9.09, 10.51, 7.72], [7.0, 7.27, 0.18], [2.09, 0.97, 1.9], [0.85, 4.62, 7.2], [4.94, 5.52, 0.7], [9.15, 8.03, 1.93], [5.55, 7.07, 3.02], [10.24, 9.64, 5.56], [6.76, 2.84, 5.53], [8.55, 8.19, 4.45], [9.36, 4.93, 7.46], [4.53, 7.93, 10.55], [0.22, 2.68, 2.19], [8.52, 2.0, 7.4], [2.6, 8.07, 7.81], [8.36, 5.34, 4.57], [8.61, 5.18, 2.1], [9.06, 8.95, 10.4], [2.75, 7.34, 1.6], [7.42, 0.82, 9.66], [5.94, 9.93, 3.64], [4.03, 10.79, 0.47], [8.48, 2.94, 1.17], [9.41, 7.75, 8.12], [0.11, 7.02, 9.99], [7.38, 7.06, 6.73], [10.71, 6.23, 5.48], [2.3, 5.51, 9.56], [10.43, 0.1, 1.8], [6.02, 1.31, 7.53], [2.52, 3.82, 5.21], [1.77, 0.67, 10.13], [5.43, 5.49, 5.13], [3.81, 2.04, 6.39], [4.82, 2.99, 1.16], [6.93, 9.81, 6.12], [10.1, 3.38, 5.38], [6.37, 1.11, 1.93], [8.34, 0.35, 3.44], [4.09, 4.62, 7.16], [2.08, 10.08, 5.97]], "Si": [[2.34, 5.06, 4.1], [5.64, 9.5, 5.21], [0.69, 1.64, 9.26], [5.04, 4.37, 8.51], [5.35, 2.25, 2.51], [8.09, 8.41, 0.77], [4.45, 6.52, 4.15], [0.58, 1.16, 2.53], [0.95, 4.12, 1.71], [7.03, 10.66, 2.69], [8.71, 0.9, 8.66], [2.0, 8.56, 2.36], [10.4, 4.77, 6.19], [4.06, 4.46, 1.58], [4.59, 0.74, 7.02], [9.03, 4.43, 0.71], [10.21, 8.34, 9.4], [7.01, 2.56, 7.08], [2.58, 3.99, 10.13], [5.53, 6.65, 10.55], [2.43, 0.04, 0.61]], "Y": [[10.42, 1.09, 6.04], [1.3, 7.99, 5.56], [8.72, 0.9, 0.63], [10.04, 6.39, 3.24], [4.85, 8.8, 1.75], [4.27, 6.88, 7.06], [2.28, 7.59, 10.23], [5.17, 1.23, 9.94], [8.31, 3.44, 3.6]], "Zr": [[4.71, 3.45, 4.9], [9.96, 9.62, 3.49], [2.83, 0.27, 4.22], [7.07, 6.77, 4.74], [7.7, 5.64, 8.38], [8.61, 8.84, 6.56], [10.75, 5.03, 9.35], [2.12, 10.2, 7.94], [2.36, 3.26, 7.35]]}}, "density": {"method": "The volume that VASP's r²SCAN+rVV10 gave after the learned potential's quench.", "known_error": "It was 4% from the measured density (root mean square) in 45 oxide glasses and dense films.", "g_per_cm3": 4.13}, "thermal_conductivity": {"method": "Calculated by the harmonic theory of Allen and Feldman, in r²SCAN+rVV10 without spin, by our plane-wave PAW DFT code. That relaxed the cell's atoms again at its volume, to 0.003 eV/Å, and found its force constants by perturbation theory, at 500 eV and Γ. They were interpolated to 4×4×4 wavevectors, with the long-ranged forces of the Born charges. A mode's diffusivity sums its couplings to the others by the heat flux, and we gave that sum's delta function a Gaussian's standard deviation of 1.3 meV, which is four spacings of the lower half of the modes. The modes have Bose–Einstein statistics, and the structure is frozen at every temperature. Anharmonicity, the long free paths of sound waves, any electrons' heat and a film's interfaces are left out.", "known_error": "It usually reads low, and it failed its check on films. For about 55 bulk oxide glasses at room temperature, it gave a median 0.8 of the measured value, and 0.65 to 1.1 for eight in ten. About a quarter of those were measured as diffusivities, which we multiplied by our own heat capacities. For 19 oxide and nitride films the median was 0.8 too, but that range was 0.5 to 1.6, and it predicted the changes between one laboratory's films no better than assuming none. In–Zn and In–Ga–Zn oxides read 0.45 to 0.75, and no oxide of Hf or Zr could be checked. Other temperatures are nearly unchecked, and the cold values can be much lower still, as Si₃N₄'s was at 100 K.", "at_300_k_w_per_m_k": 0.883, "along_x_y_and_z_at_300_k_w_per_m_k": [0.911, 0.842, 0.896], "by_temperature_w_per_m_k": {"100 K": 0.434, "150 K": 0.609, "200 K": 0.731, "250 K": 0.819, "300 K": 0.883, "400 K": 0.968, "500 K": 1.02, "600 K": 1.05}}, "dielectric_response": {"method": "Perturbation theory in r²SCAN+rVV10 by our DFT code, on a shifted 2×2×2 mesh, with the ions' part from the harmonic modes at Γ. One soft mode can dominate that part in a cell.", "known_error": "These weren't themselves checked against measurements. In 356 oxide cells both constants were a median 2% above those of a method in VASP, whose static constant erred by about 25% against measured oxides. That one was 1.6 to 1.8 times too high for five of nine films with much La or Zr, and only 0.4 to 0.6 of the four highest measured constants, those of Nb₂O₅, SrTa₂O₆, LaLuO₃ and a bismuth borate.", "electronic_dielectric_constant": 3.92, "static_dielectric_constant": 13.9, "mean_born_charges_e": {"N": -2.56, "O": -2.18, "Si": 3.35, "Y": 3.8, "Zr": 4.68}}, "run_times": ["r²SCAN+rVV10 relaxation, perturbation theory with a field and Allen–Feldman sums in our DFT code (103 atoms): 536 s on 16 vCPUs (AMD EPYC)."]}